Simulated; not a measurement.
{"formula": "LiCl", "space_group": "Fm-3m", "property": "relaxed structure and ground state", "method": {"name": "revPBE+D3", "program": "dft", "in_general": "The crystal is relaxed with density functional theory in a plane-wave PAW code, using revPBE+D3, with spin. That is revPBE, a GGA functional, with the D3(BJ) correction for dispersion forces. DFT starts from a learned potential's guess (PET-MAD or PET-OMat) where that lies near the starting structure, and from the starting structure too where the guess goes far. A few collinear magnetic orders are tried wherever a moment survives, and the relaxation keeps the starting symmetry unless such an order lowers it. All this is at 0 K, for perfectly ordered crystals, without zero-point energy, spin–orbit coupling or a Hubbard U."}, "structure": {"cell": {"a": 5.007}, "sites": [["Li", "4a", 0, 0, 0], ["Cl", "4b", 0.5, 0.5, 0.5]], "relaxed_in": "revPBE+D3", "starting_structure": "a measured one from the Crystallography Open Database", "before_relaxation": {"space_group": "Fm-3m", "cell": {"a": 5.143}, "sites": [["Li", "4a", 0, 0, 0], ["Cl", "4b", 0.5, 0.5, 0.5]]}}, "values": {"volume_Å3_per_atom": 15.69, "density_g_per_cm3": 2.24, "formation_energy_eV_per_atom": -2.021, "band_gap_eV": 6.96, "least_direct_gap_eV": 6.96, "magnetic_order": "none"}, "measured": ["Measured at an unlisted temperature: a = 5.143 Å (Physikalische Zeitschrift 24, 209, 1923; COD 1010326). Cells that old were often given in kX units, and so may be 0.2% too short. The relaxed volume is 7.7% smaller."], "notes_on_the_results": {"notes": ["Relaxed LiCl: space group Fm-3m, 2 atoms in the primitive cell, 15.69 Å³ per atom, 2.24 g/cm³", "Neighbours: Li has 6 Cl at 2.50 Å [LiCl₆ octahedron]. Cl has 6 Li at 2.50 Å. The shortest Li–Li distance is 3.54 Å.", "Formation energy: −2.021 eV per atom, from bcc Li (space group Im-3m) and Cl₂ molecules.", "Magnetism: no moments survive from a start with parallel spins.", "Band gap (revPBE+D3): 6.96 eV, direct, at Γ. The valence bands are as high at a point near k = (0.11, 0.11, 0), to within 0.01 eV. Here k is in the reciprocal axes of the conventional cell."]}, "run_times": {"this_calculation": ["revPBE+D3 single point, 2 runs (2 atoms): 2 s (7×7×7 k-mesh, spin-polarised) and 2 s (11×11×11 k-mesh) on 4 vCPUs (Intel Xeon).", "revPBE+D3 relaxation (2 atoms, 7×7×7 k-mesh, 5 steps): 4 s on 4 vCPUs (Intel Xeon).", "revPBE+D3 single point with band energies, 2 runs (2 atoms, 7×7×7 k-mesh): 2 s (bands at 73 k-points) and 2 s (bands at 9 k-points) on 4 vCPUs (Intel Xeon).", "s-dftd3, D3 dispersion energies at several volumes (2 atoms): 1 s on 4 vCPUs (AMD EPYC).", "Together these used 52 vCPU-seconds."]}}